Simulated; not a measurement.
{"formula": "ZnSnO2", "space_group": "C2/m", "property": "elastic stiffness", "method": {"name": "r²SCAN, from the stresses under strains of about 1% with the atoms relaxed, at 0 K", "program": "dft", "known_error": "In our tests of r²SCAN on semiconductors and insulators without moments, the bulk modulus was typically 6% from the measured one (167 crystals), and the shear modulus 4%, mostly too high (57)."}, "notes": ["The constants are the independent ones, in Voigt's notation, with x along a and y in the plane of a and b.", "The first three moduli are a polycrystal's, as Hill's means of Reuss's and Voigt's bounds, and they give the sound speeds and the Debye temperature. The hydrostatic bulk modulus is a single crystal's, in the limit of zero pressure. The minimum conductivity is Cahill's estimate of what vibrations alone would carry in the same solid fully disordered, at high temperature, and isn't the crystal's.", "An elastically stable crystal can still have unstable vibrations.", "The values leave out spin–orbit coupling.", "The remaining notes are on the crystal's structure and ground state.", "The gap of an oxide of Zn, Cd, In or tetravalent Sn in r²SCAN is often half the real one."], "caution": "Some of these results are doubtful; see the notes after them.", "structure": {"cell": {"a": 16.065, "b": 3.383, "c": 11.895, "beta": 130.9}, "sites": [["Zn", "4i", 0.0848, 0, 0.1935], ["Zn", "4i", 0.1843, 0, 0.5887], ["Sn", "4i", 0.3209, 0, 0.9442], ["Sn", "4i", 0.4839, 0, 0.3318], ["O", "4i", 0.0752, 0, 0.976], ["O", "4i", 0.0879, 0, 0.3661], ["O", "4i", 0.3351, 0, 0.7736], ["O", "4i", 0.392, 0, 0.4347]], "relaxed_in": "r²SCAN", "starting_structure": "a calculated one from the Alexandria database"}, "values": {"bulk_modulus_GPa": 47.8, "shear_modulus_GPa": 15.9, "young_modulus_GPa": 43.0, "poisson_ratio": 0.35, "elastically_stable": true, "elastic_constants_GPa": {"C11": 50.0, "C12": 47.9, "C13": 25.3, "C22": 130, "C23": 50.1, "C33": 91.7, "C44": 29.6, "C55": 27.1, "C66": 4.4, "C15": 3.8, "C25": 5.4, "C35": 26.3, "C46": 5.7}, "density_g_per_cm3": 5.87, "hydrostatic_bulk_modulus_GPa": 38.0, "bulk_modulus_bounds_GPa": [38.0, 57.6], "shear_modulus_bounds_GPa": [9.8, 22.1], "universal_anisotropy_index": 6.8, "bulk_over_shear_modulus": 3.0, "young_moduli_along_x_y_z_GPa": [31.7, 73.3, 49.7], "linear_compressibilities_along_x_y_z_per_TPa": [17.9, -2.64, 11.1], "longitudinal_sound_speed_km_per_s": 3.43, "transverse_sound_speed_km_per_s": 1.65, "mean_sound_speed_km_per_s": 1.85, "debye_temperature_K": 222, "minimum_lattice_thermal_conductivity_W_per_m_K": 0.61}, "ground_state": {"method": "r²SCAN", "program": "dft", "energy_above_hull_meV_per_atom": 128, "magnetic_order": "none"}, "notes_on_the_results": {"notes": ["The crystal is so anisotropic that its polycrystal's moduli are only a rough guide.", "The remaining notes are on the crystal's structure and ground state.", "The crystal's relaxation began in space group P-1 with 16 atoms in the primitive cell, and ended within 0.03 Å of the higher symmetry of space group C2/m.", "Learned potentials relaxed some other structures of this formula and put them higher, and DFT didn't calculate them, so one may still be lower."]}, "run_times": {"this_property": ["r²SCAN relaxation in a fixed cell for the elastic constants, 13 runs (16 atoms, 90 k-points): from 17 s (1 step) to 39 s (7 steps) on 16 vCPUs (AMD EPYC), summing to 5.3 min."]}}